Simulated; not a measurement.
{"formula": "Ca2PtSnO6", "space_group": "P2_1/c", "property": "point defect", "of": {"defect": "interstitial H"}, "method": {"name": "r²SCAN supercell at one k-point, searched from several starting structures in PBEsol, corrected for its size, and set against HSE06's band edges", "program": "VASP 6.6.1, with our DFT code for the band edges and the permittivity, and pydefect 0.10.1 for the correction"}, "notes": ["Charges from +1 to −1 were calculated, in a supercell of 80 atoms whose images lie 10.9 Å apart. There, at one mean-value k-point, away from Γ, VASP relaxed twelve defect structures with PBEsol, and then, with r²SCAN, the best at each charge that the defect held. A relaxation stops, often at its first step in the second functional, once it is predicted to gain under 4 meV more in the first or 8 meV in the second, and that gain is counted. One that runs out of steps may have up to 50 meV left. The size correction (after Kumagai and Oba) uses a static permittivity of 12.8 to 15.7 by axis.", "Only its likeliest places were calculated, so a lower one may have been missed. Only the nearest neighbours are listed, so longer bonds may be left out. In such a compound of Pt, HSE06's gap may be too wide as well as too narrow, and the levels' depths err with it. The edges' error also passes into the formation energies of charged states, and of those with a shallow or localised carrier.", "The remaining notes are on the crystal's structure and ground state.", "In our tests on compounds of Rh, Ir, Pd, Pt or Au with oxygen or a halogen, the gap in r²SCAN was typically 30 to 50% narrower than HSE06's, which may itself be too wide."], "caution": "Some of these results are doubtful; see the notes after them.", "structure": {"cell": {"a": 5.456, "b": 5.64, "c": 9.451, "beta": 124.56}, "sites": [["Ca", "4e", 0.2319, 0.0589, 0.7487], ["Pt", "2a", 0, 0, 0], ["Sn", "2d", 0.5, 0, 0.5], ["O", "4e", 0.1398, 0.2014, 0.4462], ["O", "4e", 0.245, 0.6999, 0.4441], ["O", "4e", 0.3537, 0.0382, 0.2471]], "relaxed_in": "r²SCAN", "starting_structure": "a calculated one from the Alexandria database"}, "values": {"host_band_gap_eV": 2.76, "stable_charges": [1, 0, -1], "transition_levels": [{"charges": "+1/0", "above_valence_band_eV": 2.02, "below_conduction_band_eV": 0.74, "kind": "electron localised at the defect"}, {"charges": "0/-1", "above_valence_band_eV": null, "below_conduction_band_eV": null}], "formation_energy_with_fermi_level_at_valence_band_top_eV": {"+1": -0.31, "0": 1.71, "-1": 4.32}, "formation_energy_with_fermi_level_in_mid_gap_eV": 1.07, "growth_for_these_energies": {"favours_the_defect": "most", "chemical_potentials_from_elements_at_0_K_eV": {"H": -1.14}, "in_equilibrium_with": ["the phases into which the crystal would decompose, in its place", "elemental Pt", "solid CaPtO₃ from the Materials Project", "solid Ca(OH)₂ from the Materials Project", "solid CaPt₃O₆ (structure by analogy)"]}, "unpaired_electrons": {"+1": 0, "0": 1, "-1": 0}, "capture_of_a_carrier": {"charge_before": 0, "captures": "hole", "zero_phonon_line_eV": 2.01, "relaxation_energy_eV": 0.85, "mean_phonon_energy_meV": 62, "huang_rhys_factor": 13.7, "classical_barrier_to_nonradiative_capture_eV": 0.39, "emission_peak_if_radiative_eV": 1.16, "emission_width_at_300_K_eV": 0.59}}, "ground_state": {"method": "r²SCAN", "program": "our DFT code", "energy_above_hull_meV_per_atom": 37, "magnetic_order": "none"}, "notes_on_the_results": {"notes": ["Aligned by the mean electrostatic potential, HSE06's valence-band top lies 0.91 eV below r²SCAN's, and its conduction-band bottom 0.26 eV above r²SCAN's, whose gap is 1.59 eV with the supercell's settings. These values leave out spin–orbit coupling, which narrows the ground state's gap by 0.09 eV. Unless it is said below, a deep level stays put while those edges move, so its depth changes by that edge's shift.", "At the level (+1/0) the electron is localised on a single Pt (one with 6 O neighbours). Its energy is taken from the orbital that it fills, in the distorted cell with that orbital empty, since r²SCAN would spread it out, and moves with the conduction-band bottom from r²SCAN to HSE06. The level (0/−1) isn't settled, since if the localised electron comes out too deep, it comes out too near the conduction band. The crossing (+1/−1) doesn't depend on that, and lies 2.32 eV above the valence-band top.", "At a charge of +1, it has 1 O at 1.02 Å. At a charge of −1, it has 1 O at 1.06 Å. At a charge of 0 the defect has the localised electron. 51% of its orbital is on one Pt, with 24% in all on two O nearby. The Pt's 6 bonds to O, of 1.99 to 2.07 Å, lengthen by between 0.01 and 0.21 Å.", "These energies put the crystal 37 meV per atom above its competing phases of other formulas, so it is taken as level with them, which narrows the chemical potentials' range or fixes them. From H₂ gas at 1000 K and 1 bar, whatever else that would form, H⁺ costs −0.74 eV with the Fermi level at the valence-band top.", "At a charge of 0 the defect can capture a hole from the valence-band top, which frees 2.01 eV. The atoms then move, by 2.0 amu^½ Å in mass-weighted distance, and give 0.85 eV to phonons, so the emission peaks at 1.16 eV. Of that relaxation, 0.19 eV is the correction for the cell's size, mostly for the ions' polarisation beyond it. The motion and its forces are only those within the cell. By the forces that set off that motion, the phonons' mean energy is 62 meV, and so the Huang–Rhys factor is 14. That makes the band 0.54 eV wide at half its height in the cold, and 0.59 eV at 300 K. The two states' parabolas cross 0.39 eV up, which is the classical barrier to capture without light. Any error in HSE06's gap passes into these energies. Stiff modes rule the phonons' mean energy, so the Huang–Rhys factor is a lower bound. In our tests in GaN, this method's emission peaks were 0.15 to 0.9 eV too low.", "H is bonded at −1 as it is at +1, so it isn't a hydride there, and the two electrons are on the host. By this method an electron also traps itself in the perfect crystal, by perhaps 0.21 eV, so no more than the rest of its depth binds it to the defect.", "These numbers aren't settled, and are only for information. Counted from the valence-band top, the runs put the level (0/−1) at 2.62 eV.", "H₂ and O₂ are taken as no richer than at 1000 K and 1 bar, and all else is at 0 K. Steam and hydrogen's other gaseous compounds are counted only as solids at 0 K, so in a crystal that hydrogen reduces easily the true formation energy is higher. With the Fermi level less than 0.31 eV above the valence-band top its energy is below zero, so it would form until it had pushed the Fermi level back."], "on_the_method": {"known_error": "This sort of defect wasn't checked systematically, but donors' levels deeper than 0.1 eV were 0.4 eV from measured ones on average, and anion vacancies' 0.6 eV; formation energies were 0.5 eV off for Schottky and Frenkel pairs, nearly all in halides, and a like calculation of neutral oxygen vacancies was 0.8 eV off."}}, "run_times": {"this_property": ["Our DFT code, r²SCAN single point (20 atoms, 36 k-points): 11 s on 4 vCPUs (AMD EPYC).", "Our DFT code, HSE06 single point with band energies (20 atoms, 40 k-points, bands at 2 k-points): 87 s on 16 vCPUs (AMD EPYC).", "Our DFT code, r²SCAN single point with band energies (20 atoms, 72 k-points, bands at 4 k-points): 14 s on 4 vCPUs (AMD EPYC).", "Our DFT code, r²SCAN DFPT Γ-point phonons, permittivity and Born charges with their ground state (20 atoms, 72 k-points, further k-points of its own for the field's response): 91 s on 16 vCPUs (AMD EPYC).", "pydefect, finite-size charge corrections, 16 runs: 2 to 4 s each on 4 vCPUs (AMD EPYC), summing to 39 s.", "Its runs, timed or not, include those on the perfect crystal, and any on an element, but not those behind its hull of competing phases."]}}